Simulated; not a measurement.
{"series": "Core levels after a step on β-Si₃N₄(0001) with 6.0 NH₂ and 6.0 NH per nm²: first HfL₄ binds at N–H and loses L as HL; and in this step the grafted group loses L as HL to another N–H", "what_changes": "the ligand L", "about": "These values are gathered from the members' own records, and the series may have further members that aren't given here. A pair of members is compared in the methods that have both. The methods disagree on it if two put it in opposite orders, each by more than any stated margin, and it's otherwise too close to tell if one is within that margin. Signs are counted likewise. A percentage is null where the mean size is within the margin. Agreement between methods doesn't show that they're right.", "quantities": [{"quantity": "Hf 4f7/2 binding energy from the clean face's vacuum level, in eV", "methods_and_checks": ["Plane-wave PAW DFT in VASP 6.6.1, as the difference of total energies with and without a core hole, corrected on a surface for the hole's periodic images. Each functional takes the same structure, which r²SCAN+rVV10 in our DFT code relaxed, mostly from a learned potential's proposal. Each element's binding energies are tied to one measured line, so the functionals' agreement on their size shows little, and it's their changes between members that test them. The runs have a frozen core, and on our test molecules r²SCAN's 2p shifts of Al, Si, P and S were on average 6 to 7% larger than all-electron PySCF's, by up to 0.6 eV, and some metals' were off by as large a share or more. A small shift whose initial- and final-state parts nearly cancel can be off by a larger one. A member with unlike atoms of an element gives the sort that its note names. Unless the quantity names an element, that atom can be of another element from one member to the next, as the one that binds comes first. Outside metals each face has its own zero, its vacuum level, so a change of binding energy between faces includes that of their potentials, and spectra wouldn't show it as it stands. Members can differ in their site and coverage, and their own records have the known errors."], "members": [{"member": "Cl", "note": "4f7/2 of Hf in Cl2Hf, bonded to 2 Cl, and to 4 N of the surface; its sort is unchecked against measurements", "r²SCAN": 20.1, "HSE06": 20.07, "PBEsol": 19.72}, {"member": "NEtMe", "note": "4f7/2 of Hf in C6H16HfN2, bonded to 2 N, and to 3 N of the surface; its sort is unchecked against measurements", "r²SCAN": 19.23, "HSE06": 19.19, "PBEsol": 18.93}, {"member": "NMe₂", "note": "4f7/2 of Hf in C4H12HfN2, bonded to 2 N, and to 3 N of the surface; its sort is unchecked against measurements", "r²SCAN": 19.26, "HSE06": 19.22, "PBEsol": 18.96}], "agreement": {"margin": 0.1, "all methods": {"on_each_member's_sign": {"agree": 3, "disagree": 0}, "on_each_pair's_order": {"agree": 2, "disagree": 0, "too_close_to_tell": 1}}, "HSE06 against r²SCAN": {"on_each_member's_sign": {"agree": 3, "disagree": 0}, "on_each_pair's_order": {"agree": 2, "disagree": 0, "too_close_to_tell": 1}, "mean_difference": -0.0367, "mean_absolute_difference_as_percent_of_the_mean_size": 0.2, "mean_absolute_difference_in_changes_between_members_as_percent_of_their_mean_size": 1.1}, "PBEsol against r²SCAN": {"on_each_member's_sign": {"agree": 3, "disagree": 0}, "on_each_pair's_order": {"agree": 2, "disagree": 0, "too_close_to_tell": 1}, "mean_difference": -0.327, "mean_absolute_difference_as_percent_of_the_mean_size": 1.7, "mean_absolute_difference_in_changes_between_members_as_percent_of_their_mean_size": 9.2}}}, {"quantity": "shift from the substrate's own line, of a surface atom that the species has changed, in eV", "methods_and_checks": ["Plane-wave PAW DFT in VASP 6.6.1, as the difference of total energies with and without a core hole, corrected on a surface for the hole's periodic images. Each functional takes the same structure, which r²SCAN+rVV10 in our DFT code relaxed, mostly from a learned potential's proposal. Each element's binding energies are tied to one measured line, so the functionals' agreement on their size shows little, and it's their changes between members that test them. The runs have a frozen core, and on our test molecules r²SCAN's 2p shifts of Al, Si, P and S were on average 6 to 7% larger than all-electron PySCF's, by up to 0.6 eV, and some metals' were off by as large a share or more. A small shift whose initial- and final-state parts nearly cancel can be off by a larger one. A member with unlike atoms of an element gives the sort that its note names. Unless the quantity names an element, that atom can be of another element from one member to the next, as the one that binds comes first. Outside metals each face has its own zero, its vacuum level, so a change of binding energy between faces includes that of their potentials, and spectra wouldn't show it as it stands. Members can differ in their site and coverage, and their own records have the known errors."], "members": [{"member": "Cl", "note": "1s of surface N bonded to H and Si, and to Hf of the species; its sort is unchecked against measurements", "r²SCAN": 0.38, "HSE06": 0.39, "PBEsol": 0.36}, {"member": "NEtMe", "note": "1s of surface N bonded to H and Si, and to Hf of the species; its sort is unchecked against measurements", "r²SCAN": 0.12, "HSE06": 0.13, "PBEsol": 0.12}, {"member": "NMe₂", "note": "1s of surface N bonded to H and Si, and to Hf of the species; its sort is unchecked against measurements", "r²SCAN": 0.19, "HSE06": 0.2, "PBEsol": 0.18}], "agreement": {"margin": 0.1, "all methods": {"on_each_member's_sign": {"agree": 3, "disagree": 0}, "on_each_pair's_order": {"agree": 2, "disagree": 0, "too_close_to_tell": 1}}, "HSE06 against r²SCAN": {"on_each_member's_sign": {"agree": 3, "disagree": 0}, "on_each_pair's_order": {"agree": 2, "disagree": 0, "too_close_to_tell": 1}, "mean_difference": 0.01, "mean_absolute_difference_as_percent_of_the_mean_size": 4.3, "mean_absolute_difference_in_changes_between_members_as_percent_of_their_mean_size": 0.0}, "PBEsol against r²SCAN": {"on_each_member's_sign": {"agree": 3, "disagree": 0}, "on_each_pair's_order": {"agree": 2, "disagree": 0, "too_close_to_tell": 1}, "mean_difference": -0.01, "mean_absolute_difference_as_percent_of_the_mean_size": 4.3, "mean_absolute_difference_in_changes_between_members_as_percent_of_their_mean_size": 7.7}}}, {"quantity": "N 1s binding energy from the clean face's vacuum level, in eV", "methods_and_checks": ["Plane-wave PAW DFT in VASP 6.6.1, as the difference of total energies with and without a core hole, corrected on a surface for the hole's periodic images. Each functional takes the same structure, which r²SCAN+rVV10 in our DFT code relaxed, mostly from a learned potential's proposal. Each element's binding energies are tied to one measured line, so the functionals' agreement on their size shows little, and it's their changes between members that test them. The runs have a frozen core, and on our test molecules r²SCAN's 2p shifts of Al, Si, P and S were on average 6 to 7% larger than all-electron PySCF's, by up to 0.6 eV, and some metals' were off by as large a share or more. A small shift whose initial- and final-state parts nearly cancel can be off by a larger one. A member with unlike atoms of an element gives the sort that its note names. Unless the quantity names an element, that atom can be of another element from one member to the next, as the one that binds comes first. Outside metals each face has its own zero, its vacuum level, so a change of binding energy between faces includes that of their potentials, and spectra wouldn't show it as it stands. Members can differ in their site and coverage, and their own records have the known errors."], "members": [{"member": "NEtMe", "note": "1s of N in C6H16HfN2, bonded to 2 C and Hf; its sort is unchecked against measurements", "r²SCAN": 401.48, "HSE06": 401.49, "PBEsol": 401.65}, {"member": "NMe₂", "note": "1s of N in C4H12HfN2, bonded to 2 C and Hf; its sort is unchecked against measurements", "r²SCAN": 401.63, "HSE06": 401.65, "PBEsol": 401.8}], "agreement": {"margin": 0.1, "all methods": {"on_each_member's_sign": {"agree": 2, "disagree": 0}, "on_each_pair's_order": {"agree": 1, "disagree": 0}}, "HSE06 against r²SCAN": {"on_each_member's_sign": {"agree": 2, "disagree": 0}, "on_each_pair's_order": {"agree": 1, "disagree": 0}, "mean_difference": 0.015, "mean_absolute_difference_as_percent_of_the_mean_size": 0.0, "mean_absolute_difference_in_changes_between_members_as_percent_of_their_mean_size": 6.7}, "PBEsol against r²SCAN": {"on_each_member's_sign": {"agree": 2, "disagree": 0}, "on_each_pair's_order": {"agree": 1, "disagree": 0}, "mean_difference": 0.17, "mean_absolute_difference_as_percent_of_the_mean_size": 0.0, "mean_absolute_difference_in_changes_between_members_as_percent_of_their_mean_size": 0.0}}}, {"quantity": "C 1s binding energy from the clean face's vacuum level, in eV", "methods_and_checks": ["Plane-wave PAW DFT in VASP 6.6.1, as the difference of total energies with and without a core hole, corrected on a surface for the hole's periodic images. Each functional takes the same structure, which r²SCAN+rVV10 in our DFT code relaxed, mostly from a learned potential's proposal. Each element's binding energies are tied to one measured line, so the functionals' agreement on their size shows little, and it's their changes between members that test them. The runs have a frozen core, and on our test molecules r²SCAN's 2p shifts of Al, Si, P and S were on average 6 to 7% larger than all-electron PySCF's, by up to 0.6 eV, and some metals' were off by as large a share or more. A small shift whose initial- and final-state parts nearly cancel can be off by a larger one. A member with unlike atoms of an element gives the sort that its note names. Unless the quantity names an element, that atom can be of another element from one member to the next, as the one that binds comes first. Outside metals each face has its own zero, its vacuum level, so a change of binding energy between faces includes that of their potentials, and spectra wouldn't show it as it stands. Members can differ in their site and coverage, and their own records have the known errors."], "members": [{"member": "NEtMe", "note": "1s of C in C6H16HfN2, bonded to 2 H, N and C; its sort is unchecked against measurements", "r²SCAN": 289.4, "HSE06": 289.43, "PBEsol": 289.41}, {"member": "NMe₂", "note": "1s of C in C4H12HfN2, bonded to 3 H and N; its sort is unchecked against measurements", "r²SCAN": 289.77, "HSE06": 289.77, "PBEsol": 289.73}], "agreement": {"margin": 0.1, "all methods": {"on_each_member's_sign": {"agree": 2, "disagree": 0}, "on_each_pair's_order": {"agree": 1, "disagree": 0}}, "HSE06 against r²SCAN": {"on_each_member's_sign": {"agree": 2, "disagree": 0}, "on_each_pair's_order": {"agree": 1, "disagree": 0}, "mean_difference": 0.015, "mean_absolute_difference_as_percent_of_the_mean_size": 0.0, "mean_absolute_difference_in_changes_between_members_as_percent_of_their_mean_size": 8.1}, "PBEsol against r²SCAN": {"on_each_member's_sign": {"agree": 2, "disagree": 0}, "on_each_pair's_order": {"agree": 1, "disagree": 0}, "mean_difference": -0.015, "mean_absolute_difference_as_percent_of_the_mean_size": 0.0, "mean_absolute_difference_in_changes_between_members_as_percent_of_their_mean_size": 13.5}}}]}